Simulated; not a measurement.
{"formula": "CaAl2O(BO3)2", "space_group": "R-3c", "property": "point defect", "of": {"defect": "Cr on Al's site"}, "method": {"name": "r²SCAN supercell at one k-point, searched from several starting structures in PBEsol, corrected for its size, and set against HSE06's band edges", "program": "VASP 6.6.1, with our DFT code for the band edges and the permittivity, and pydefect 0.10.1 for the correction", "known_error": "Twenty-nine levels of Ti to Cu, nearly all in tetrahedral semiconductors, were 0.2 eV from measured ones on average, but both in gaps of over 3.5 eV were 0.8 too high; formation energies were 0.5 eV off for Schottky and Frenkel pairs, nearly all in halides, and a like calculation of neutral oxygen vacancies was 0.8 eV off."}, "notes": ["Charges from +3 to −1 were calculated, in a supercell of 96 atoms whose images lie 9.6 Å apart. There, at one mean-value k-point, away from Γ, VASP relaxed 22 defect structures with PBEsol, and then, with r²SCAN, the best at each charge that the defect held. A relaxation stops, often at its first step in the second functional, once it is predicted to gain under 4 meV more in the first or 8 meV in the second, and that gain is counted. One that runs out of steps may have up to 50 meV left. The size correction (after Kumagai and Oba) uses a static permittivity of 4.1 to 6.3 by axis.", "Only the nearest neighbours are listed, so longer bonds may be left out.", "The remaining notes are on the crystal's structure and ground state.", "The gap in r²SCAN is typically 20 to 30% too narrow, by our tests."], "caution": "Some of these results are doubtful; see the notes after them.", "values": {"stable_charges": null, "transition_levels": null, "formation_energy_with_fermi_level_at_valence_band_top_eV": null, "formation_energy_with_fermi_level_in_mid_gap_eV": null}, "structure": {"cell": {"a": 4.821, "c": 46.675}, "sites": [["Ca", "6b", 0, 0, 0], ["Al", "12c", 0, 0, 0.2141], ["B", "12c", 0, 0, 0.1343], ["O", "6a", 0, 0, 0.25], ["O", "36f", 0.0316, 0.4032, 0.0314]], "relaxed_in": "r²SCAN", "starting_structure": "a calculated one from the Materials Project"}, "ground_state": {"method": "r²SCAN", "program": "our DFT code", "energy_above_hull_meV_per_atom": 20, "magnetic_order": "none"}, "notes_on_the_results": {"notes": ["The band edges are HSE06's, by our DFT code, 6.6 eV apart. Aligned by the mean electrostatic potential, HSE06's valence-band top lies 0.81 eV below r²SCAN's, and its conduction-band bottom 0.31 eV above r²SCAN's, whose gap is 5.47 eV with the supercell's settings. Unless it is said below, a deep level stays put while those edges move, so its depth changes by that edge's shift.", "The defect's levels aren't settled, since at a charge of +3, +2, +1 and −1 a run didn't finish or didn't settle.", "The study goes on without counting those runs of the defect, so none of the numbers below is settled. That leaves no calculated state at a charge of +3 and +2, though one there may be stable. It may lie far lower, so any formation energy below may be far too high, and any charge beyond those that were calculated is a guess. As the Fermi level rises through the gap, the defect's charge goes from +1 to 0. (+1/0) lies 3.10 eV above the valence-band top and 3.48 eV below the conduction-band bottom.", "At a charge of +1, with two unpaired electrons and 96% of the atoms' spin on one Cr, it has 4 O at 1.67 to 1.81 Å, where Al had 4 O at 1.68 to 1.78 Å. At a charge of 0, with three unpaired electrons and 96% of the atoms' spin on one Cr, it has 4 O at 1.77 to 1.90 Å, where Al had 4 O at 1.68 to 1.78 Å.", "Formation energy, not settled: 1.78 eV with the Fermi level in mid-gap (−1.33 eV at the valence-band top and 1.78 eV at the conduction-band bottom), under the conditions of growth that favour the defect most, with chemical potentials, counted from the elements at 0 K, of −4.21 eV for Cr and −6.39 eV for Al, in equilibrium with solid Al₂O₃ from the Materials Project and solid Cr₂O₃ from the Materials Project. Where the energy is below zero, the defect would form until it had moved the Fermi level. These energies put the crystal 20 meV per atom above its competing phases of other formulas, which is within the functional's error, so it is taken as level with them, which narrows the chemical potentials' range or fixes them.", "At a charge of +1 the defect can capture an electron from the conduction-band bottom, which frees 3.48 eV. Its luminescence isn't settled, since its levels aren't, so these numbers are only for information. The atoms then move, by 2.1 amu^½ Å in mass-weighted distance, and give 1.43 eV to phonons, so the emission peaks at 2.06 eV. Of that relaxation, 0.40 eV is the correction for the cell's size, mostly for the ions' polarisation beyond it. The motion and its forces are only those within the cell. By the forces that set off that motion, the phonons' mean energy is 107 meV, and so the Huang–Rhys factor is 13. That makes the band 0.92 eV wide at half its height in the cold, and 0.94 eV at 300 K. The two states' parabolas cross 0.74 eV up, which is the classical barrier to capture without light. Any error in HSE06's gap passes into these energies.", "At a charge of +3, +2, +1, 0 and −1 at least one starting structure didn't settle, or rearranged the whole cell, and is left out. Where Cr has a partly filled d or f shell, its levels are less sure, since r²SCAN misplaces such a shell."]}, "run_times": {"this_property": ["Our DFT code, r²SCAN single point (24 atoms, 49 k-points): 8 s on 4 vCPUs (Intel Xeon 6975P-C).", "Our DFT code, HSE06 single point (24 atoms, 16 k-points): 17 s on 16 vCPUs (AMD EPYC).", "Our DFT code, r²SCAN single point with band energies (24 atoms, 100 k-points, bands at 4 k-points): 10 s on 4 vCPUs (AMD EPYC).", "Our DFT code, r²SCAN DFPT Γ-point phonons, permittivity and Born charges with their ground state (24 atoms, 49 k-points, further k-points of its own for the field's response): 34 s on 16 vCPUs (AMD EPYC).", "pydefect, finite-size charge corrections, 13 runs: 2 to 4 s each on 4 vCPUs, summing to 37 s.", "Its runs, timed or not, include those on the perfect crystal, and any on an element, but not those behind its hull of competing phases."]}}